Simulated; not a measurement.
{"formula": "YPt", "space_group": "Pnma", "property": "relaxed structure and ground state", "method": {"name": "rVV10", "program": "VASP 6.6.1", "in_general": "The crystal is relaxed with density functional theory in VASP, a plane-wave PAW code, using rVV10, a nonlocal van der Waals functional, with spin. DFT starts from a learned potential's guess (PET-MAD or PET-OMat) where that lies near the starting structure, and from the starting structure too where the guess goes far. A few collinear magnetic orders are tried wherever a moment survives, and the relaxation keeps the starting symmetry unless such an order lowers it. All this is at 0 K, for perfectly ordered crystals, without zero-point energy, spin–orbit coupling or a Hubbard U. VASP gives the energies, forces and stresses, and our own optimiser moves the atoms and the cell, with the stress corrected for the finite cutoff."}, "structure": {"cell": {"a": 7.106, "b": 4.558, "c": 5.636}, "sites": [["Y", "4c", 0.1821, 0.25, 0.142], ["Pt", "4c", 0.0446, 0.25, 0.6579]], "relaxed_in": "rVV10", "starting_structure": "a calculated one from the Materials Project", "before_relaxation": {"space_group": "Pnma", "cell": {"a": 7.046, "b": 4.514, "c": 5.552}, "sites": [["Y", "4c", 0.182, 0.25, 0.1396], ["Pt", "4c", 0.0428, 0.25, 0.6529]]}}, "values": {"volume_Å3_per_atom": 22.82, "density_g_per_cm3": 10.33, "formation_energy_eV_per_atom": -1.282, "band_gap_eV": 0.0, "magnetic_order": "none"}, "notes_on_the_results": {"notes": ["Relaxed YPt: space group Pnma, 8 atoms in the primitive cell, 22.82 Å³ per atom, 10.33 g/cm³", "Neighbours: Y has 7 Pt at 2.90 to 3.08 Å. Pt has 7 Y at 2.90 to 3.08 Å and 2 Pt at 2.96 Å. The shortest Y–Y distance is 3.75 Å.", "Formation energy: −1.282 eV per atom, from hcp Y (space group P6_3/mmc) and fcc Pt (space group Fm-3m).", "Magnetism: no moments. No lower state came from starting with parallel spins.", "Band gap (rVV10): none, so it is a metal. The density of states at the Fermi level, averaged over about 0.1 eV, is 0.62 per eV per atom."]}, "run_times": {"this_calculation": ["VASP, rVV10 single point, 4 runs (8 atoms): from 53 s (120 k-points, light settings) to 2.5 min (120 k-points, spin-polarised, light settings) on 16 vCPUs (AMD EPYC), summing to 7.0 min.", "The learned potential PET-OMat, finite-difference Hessian to precondition DFT's relaxation, 2 runs (8 atoms): 9 to 10 s each on 4 vCPUs (AMD EPYC).", "VASP, rVV10 relaxation, 2 runs (8 atoms): 9.7 min (240 k-points, 6 steps) and 14 min (120 k-points, 7 steps) on 16 vCPUs (AMD EPYC).", "VASP, rVV10 single point with band energies (8 atoms, 240 k-points, bands at 150 k-points): 3.4 min on 16 vCPUs (AMD EPYC).", "Together these used 9.0 vCPU-hours."]}}